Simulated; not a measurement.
{"formula": "LiMgVO4", "space_group": "Cmcm", "property": "relaxed structure and ground state", "method": {"name": "r²SCANh", "program": "dft", "in_general": "The crystal is relaxed with density functional theory in a plane-wave PAW code, using r²SCANh, a hybrid of r²SCAN with a tenth of exact exchange, with spin. DFT starts from a learned potential's guess (PET-MAD or PET-OMat) where that lies near the starting structure, and from the starting structure too where the guess goes far. A few collinear magnetic orders are tried wherever a moment survives, and the relaxation keeps the starting symmetry unless such an order lowers it. All this is at 0 K, for perfectly ordered crystals, without zero-point energy, spin–orbit coupling, a Hubbard U or long-range dispersion forces. Here r²SCAN relaxes each crystal first and searches its magnetic orders. r²SCANh then relaxes it again on a coarser k-mesh, and its energy is corrected to the usual mesh by the change that r²SCAN shows between the two. That leaves an error of about 2 meV per atom in an insulator, and up to 20 in a metal. Where both functionals give a crystal no moments and a gap of over 0.15 eV, and r²SCAN shows that the coarser mesh displaces its structure, that is corrected in the same way."}, "structure": {"cell": {"a": 5.61, "b": 8.546, "c": 6.199}, "sites": [["Li", "4c", 0, 0.3373, 0.25], ["Mg", "4a", 0, 0, 0], ["V", "4c", 0, 0.6455, 0.25], ["O", "8f", 0, 0.2412, 0.5302], ["O", "8g", 0.2443, 0.5201, 0.25]], "relaxed_in": "r²SCANh", "starting_structure": "a measured one from the Crystallography Open Database", "before_relaxation": {"space_group": "Cmcm", "cell": {"a": 5.628, "b": 8.612, "c": 6.238}, "sites": [["Li", "4c", 0, 0.3359, 0.25], ["Mg", "4a", 0, 0, 0], ["V", "4c", 0, 0.649, 0.25], ["O", "8f", 0, 0.2416, 0.5314], ["O", "8g", 0.2474, 0.5191, 0.25]]}}, "values": {"volume_Å3_per_atom": 10.61, "density_g_per_cm3": 3.27, "band_gap_eV": 4.79, "least_direct_gap_eV": 4.94, "magnetic_order": "none"}, "measured": ["Measured at 293 K: a = 5.628 Å, b = 8.612 Å and c = 6.238 Å (European Journal of Solid State and Inorganic Chemistry 25, 609, 1988; COD 4030193). The relaxed volume is 1.7% smaller. In the measured cell, the relaxed fractional coordinates put every atom within 0.03 Å of its measured place."], "notes_on_the_results": {"notes": ["Relaxed LiMgVO₄: space group Cmcm, 14 atoms in the primitive cell, 10.61 Å³ per atom, 3.27 g/cm³", "Neighbours: Li has 4 O (2 at 1.92 and 2 at 2.08 Å) [LiO₄, with angles of 83, 109 and 129°]. Mg has 6 O (2 at 2.07 and 4 at 2.12 Å) [MgO₆ octahedron, angles 85 to 95°]. V has 4 O (2 at 1.67 and 2 at 1.74 Å) [VO₄ tetrahedron, angles 104 to 111°]. O1 has 1 V at 1.67 Å, 1 Li at 1.92 Å and 1 Mg at 2.07 Å. O2 has 1 V at 1.74 Å, 1 Li at 2.08 Å and 2 Mg at 2.12 Å. The shortest Li–V distance is 2.63 Å, Mg–Mg 3.10 Å, Li–Mg 3.27 Å, Mg–V 3.40 Å and V–V 3.97 Å.", "Formation energy: −2.747 eV per atom, from bcc Li (space group Im-3m), hcp Mg (space group P6_3/mmc), bcc V (space group Im-3m) and O₂ molecules.", "Magnetism: no moments.", "r²SCAN had relaxed the crystal to 10.70 Å³ per atom.", "Band gap (r²SCANh): 4.79 eV, indirect, from the zone-boundary point k = (0, 1, 0) to Γ. The least direct gap is 4.94 eV, at the zone-boundary point k = (0, 1, 0). On this structure r²SCAN's gap is 3.88 eV, and its least direct gap is 4.03 eV. Here k is in the reciprocal axes of the conventional cell."]}, "run_times": {"this_calculation": ["r²SCAN single point, 4 runs (14 atoms): from 5 s (3×3×3 k-mesh) to 11 s (288 k-points) on 4 vCPUs (AMD EPYC), summing to 35 s.", "r²SCAN relaxation (14 atoms, 60 k-points, 6 steps): 10 s on 4 vCPUs (AMD EPYC).", "r²SCANh relaxation (14 atoms, 3×3×3 k-mesh, 6 steps): 20 s on 16 vCPUs (AMD EPYC).", "r²SCAN single point with band energies, 2 runs (14 atoms, 60 k-points): 5 s (bands at 8 k-points) and 9 s (bands at 91 k-points) on 4 vCPUs (AMD EPYC).", "r²SCANh single point with band energies (14 atoms, 45 k-points, bands at 1 k-point): 9 s on 16 vCPUs (AMD EPYC).", "Together these used 12 vCPU-minutes."]}}